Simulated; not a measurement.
{"step": "CHOH* → CH* + OH*", "face": "CsCl-type RuSi(110)", "about": "Part of a network of reactions for the thermal atomic layer deposition of RuSi on itself. The slab was cut from the crystal at rev-vdW-DF2's lattice (a = 2.931 Å), and is 6.3 Å thick, with its lowest 50% of atoms held and Ru and Si outermost. In rev-vdW-DF2 it had the lowest surface energy of 8 endings of 5 low-index faces that aren't polar, each in its smallest cell, at chemical potentials midway between those of the film's equilibria with its two neighbouring solids. In rev-vdW-DF2's tests of this slab with Cl, CO and an adatom, a finer k-mesh than the energies' moved an energy of adsorption by up to 0.03 eV (1.5%), a wider cell (where the site was the same) by 0.02 eV (1.1%), and more held layers by 0.04 eV (2.2%), where the percentages are of those energies' mean size. The film is taken to be this form of the crystal, though it may grow in another, or be amorphous.", "method": "Plane-wave PAW DFT in our DFT code. rev-vdW-DF2 made the structures and vibrations, from starts that learned potentials proposed, and r²SCAN+rVV10, optB88-vdW and RPBE are single points on those structures. optB88-vdW is close kin to rev-vdW-DF2, so their agreement shows little, and RPBE has no dispersion, so it binds large fragments too weakly. A star marks what is adsorbed. Each fragment is alone in its cell on a clean face, where a film that grows is crowded and rough. Energies are electronic, with no zero-point energy unless they say so. The slab is Ru32Si32, with its lowest 32 atoms held, in a cell of 0.97 nm² by 22.5 Å, with a dipole correction. Its k-mesh is 2×2 shifted for structures and 3×3 for energies, which are extrapolated from a Gaussian smearing of 0.2 eV. Each energy had a search for lower electronic states. rev-vdW-DF2's also tested for a magnet, and the other methods have spin only where it found one. Wavenumbers are with the slab held still, so by the reduced mass the stretch of a bond to one of its atoms is too low, by up to about half where that atom is much the lighter. Reactants and products are each at their lowest found, and apart, from runs that aren't among those timed here. Atoms count as bonded within 1.22 times the sum of their covalent radii plus 0.1 Å, and hollows of different stacking aren't told apart.", "search": "The learned potential PET-MAD began 18 scans and 40 guesses with the bonds half made, and refined the lowest, which it also tried at 24 other places. Another learned potential climbed from 32 copies of the lowest tops. DFT tried 4 of the lowest paths, and a lower one may exist. Moves between sites and conformers are taken to be faster than the step. One calculator jumped between all these structures, which is the likely cause of any warning on its trajectory's energy.", "known_errors": ["Against 15 barriers of small molecules on Ru, Rh, Ir and NiAl, derived from measurements (three are those of functionals that match molecular beams, one of them RPBE), the mean absolute error was 0.41 eV (46% of the mean size) in rev-vdW-DF2, 0.50 (55%) in r²SCAN+rVV10, 0.35 (39%) in optB88-vdW and 0.16 (18%) in RPBE. On average rev-vdW-DF2 put the 7 from the gas 0.56 eV (77%) too low, the 5 splittings on the surface 0.29 eV (31%) too low and the 3 recombinations 0.28 eV (22%) too high. In rev-vdW-DF2, 29 differences between them of over 0.2 eV (0.87 on average) were 58% off, and 86% had the right sign. So rev-vdW-DF2 missed our pass mark (0.2 eV and 25%, with differences under 50% off and 85% right in sign). RPBE met it. Trends between faces are barely tested. No measured case had a halogen, a precursor or a large ligand, or was on Mo or a silicide.", "A random 162 steps were searched again on PET-MAD alone, about three times as hard and from another seed. In rev-vdW-DF2 its top was over 0.1 eV lower (about 14% of a typical barrier) in 24, and that much higher in 11. Only 10 of the lower ones were converged saddles that lead to the products, and those were at most 0.5 eV lower.", "As a test of the program alone, VASP made r²SCAN+rVV10 single points on the same structures for 1099 steps of smaller fragments without spin. Its barriers differed from our DFT code's by a mean 0.004 eV (0.6% of their mean size), and by at most 0.03."], "outcome": "The top is a saddle that was converged on DFT's forces, with a negative curvature along its mode. DFT relaxations from its two sides gave the structures before and after it. Those could stop at 0.05 eV/Å, so either may be a shelf and no true minimum.", "top_above_the_reactants_eV": {"rev-vdW-DF2": 0.77, "r²SCAN+rVV10": 0.89, "optB88-vdW": 0.71, "RPBE": 0.93, "range": "0.22 eV, 27% of their mean size (0.18 eV without RPBE)"}, "reaction_energy_eV": {"rev-vdW-DF2": -0.5, "r²SCAN+rVV10": -0.54, "optB88-vdW": -0.67, "RPBE": -0.35, "range": "0.32 eV, 62% of their mean size (0.17 eV without RPBE)", "signs": "agree"}, "rates": {"about": "By transition-state theory, at kT/h over the highest in free energy of the top and the two sides, with no tunnelling, diffusion or count of equivalent paths. Where two fragments meet, a constant is per site, and is to be multiplied by both coverages. The adsorbate's atoms vibrate harmonically on a rigid slab, with imaginary modes and those under 50 cm⁻¹ raised to that, which understates the entropy of what is loosely bound.", "°C": [200, 300, 400], "forward": {"rev-vdW-DF2_zero_point_change_to_the_top_eV": -0.07, "rev-vdW-DF2_prefactor_over_the_top_at_300_°C_per_s": "1.2e+12", "log10_rate_constant_per_s": {"rev-vdW-DF2": [4.6, 6.0, 6.9], "r²SCAN+rVV10": [3.3, 4.9, 6.0], "optB88-vdW": [5.3, 6.5, 7.4], "RPBE": [2.9, 4.5, 5.7], "range": [2.4, 2.0, 1.7], "range_without_RPBE": [2.0, 1.6, 1.4]}}, "backward": {"rev-vdW-DF2_zero_point_change_to_the_top_eV": 0.01, "rev-vdW-DF2_prefactor_over_the_top_at_300_°C_per_s": "2.3e+12", "log10_rate_constant_per_s": {"rev-vdW-DF2": [-1.3, 1.1, 2.8], "r²SCAN+rVV10": [-3.0, -0.3, 1.6], "optB88-vdW": [-2.4, 0.1, 2.0], "RPBE": [-1.4, 1.0, 2.7], "range": [1.7, 1.4, 1.2], "range_without_RPBE": [1.7, 1.4, 1.2]}}}, "in_rev-vdW-DF2": {"apart": {"CHOH*": "C to 1 Ru", "CH*": "C to 2 Ru and 1 Si", "OH*": "O to 1 Si"}, "along_the_path": {"before": {"eV_against_the_top_on_the_structures_mesh": -0.15, "parting_C1–O3_Å": 1.5, "bonded": "C to 2 Ru; O to 1 Si"}, "top": {"eV_against_the_top_on_the_structures_mesh": 0.0, "parting_C1–O3_Å": 1.84, "bonded": "C to 2 Ru and 1 Si; O to 1 Si"}, "after": {"eV_against_the_top_on_the_structures_mesh": -1.38, "parting_C1–O3_Å": 3.17, "bonded": "C to 2 Ru and 1 Si; O to 1 Si"}}, "at_the_top": {"bonds_to_the_slab_Å": {"C1–Ru(s)": [2.03, 2.04], "C1–Si(s)": [2.41], "O3–Si(s)": [1.79]}, "own_bonds_Å": {"C1–H2": 1.1, "O3–H4": 0.98}, "bader_charge_e": -0.84, "bader_charges_e": {"C1": -0.3, "H2": 0.09, "O3": -1.19, "H4": 0.56}, "work_function_eV": {"clean": 5.14, "with_it": 4.74}, "d_band_centre_of_the_bonded_atoms_when_clean_eV": -1.33, "largest_move_of_a_slab_atom_Å": 0.48, "wavenumbers_cm-1": "303i 176 196 402 472 536 670 684 839 1039 3023 3552", "structure_Å": "C1 0.00 0.00 1.45; H2 -0.35 0.33 2.43; O3 1.41 -0.96 2.14; H4 1.09 -1.81 2.51; Si(s) 1.88 -1.10 0.42; Ru(s) 0.80 1.15 -0.03; Ru(s) -0.95 -1.03 -0.03"}}, "run_times": ["a search for a fragment's poses with the learned potential PET-MAD (68 atoms): 176 s on 16 vCPUs (AMD EPYC).", "a search for a step's saddles with the learned potential PET-MAD (68 atoms): 433 s on 16 vCPUs (AMD EPYC).", "rev-vdW-DF2 search for a saddle and its ends in our DFT code, with the learned potential PET-MAD choosing the steps, 2 runs (68 atoms): 285 to 689 s each on 16 vCPUs (AMD EPYC).", "rev-vdW-DF2 relaxation of a slab in our DFT code (64 atoms): 22 s on 16 vCPUs (AMD EPYC).", "rev-vdW-DF2 single point on a slab in our DFT code, with a search for lower electronic states, 3 runs (64 to 68 atoms): 13 to 281 s each on 16 vCPUs (AMD EPYC).", "r²SCAN+rVV10 single point on a slab in our DFT code, with a search for lower electronic states, 2 runs (64 to 68 atoms): 57 to 142 s each on 16 vCPUs (AMD EPYC).", "optB88-vdW single point on a slab in our DFT code, with a search for lower electronic states, 2 runs (64 to 68 atoms): 25 to 49 s each on 16 vCPUs (AMD EPYC).", "RPBE single point on a slab in our DFT code, with a search for lower electronic states, 2 runs (64 to 68 atoms): 15 to 31 s each on 16 vCPUs (AMD EPYC).", "searches for saddles and their ends with a learned potential, and not DFT (68 atoms): 18 s on one shared H100.", "rev-vdW-DF2 force constants of an adsorbate by finite differences in our DFT code (68 atoms): 355 s on 16 vCPUs (AMD EPYC)."]}